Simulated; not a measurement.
{"formula": "Cd2IBr3", "space_group": "C2/m", "property": "Bader charges", "method": {"name": "r²SCAN+rVV10, with Bader's analysis of the density", "program": "our DFT code", "known_error": "In our tests on over 100 crystals, our DFT code's and VASP's mean charges of an element differed by 0.01 e in the median, and by about 0.3 e at most, in perchlorates, where our DFT code's match a calculation with all the electrons."}, "notes": ["A Bader charge is not an oxidation state: in a salt it's usually smaller, and in an alloy it also counts how the atoms share the space.", "Our own script averages the atoms' charges, and gives any maximum of the density on a bond between two like atoms of a non-metal or metalloid to those atoms.", "The values leave out spin–orbit coupling.", "The remaining notes are on the crystal's structure and ground state.", "The gap of a halide in r²SCAN+rVV10 is typically 25 to 35% too narrow, by our tests."], "structure": {"cell": {"a": 17.219, "b": 4.067, "c": 13.972, "beta": 130.93}, "sites": [["Cd", "4i", 0.2531, 0, 0.1275], ["Cd", "4i", 0.2432, 0, 0.6185], ["I", "4i", 0.1186, 0, 0.1865], ["Br", "4i", 0.1269, 0, 0.6933], ["Br", "4i", 0.3713, 0, 0.5556], ["Br", "4i", 0.3675, 0, 0.0554]], "relaxed_in": "r²SCAN+rVV10", "starting_structure": "a calculated one from the Alexandria database"}, "values": {"mean_charges_e": {"Cd": 1.03, "I": -0.41, "Br": -0.55}, "mean_basin_volumes_Å3": {"Cd": 17.3, "I": 41.9, "Br": 35.7}}, "ground_state": {"method": "r²SCAN+rVV10", "program": "our DFT code", "energy_above_hull_meV_per_atom": 8, "magnetic_order": "none"}, "run_times": {"this_property": ["Our DFT code, r²SCAN+rVV10 single point with Bader charges (12 atoms, 108 k-points): 7 s on 16 vCPUs (AMD EPYC)."]}}